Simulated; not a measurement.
{"formula": "CoMn3O8", "space_group": "R-3m", "property": "band gap", "method": {"name": "HSE06, without phonons or spin–orbit coupling", "program": "dft", "known_error": "In our tests on 44 magnetic insulators of 3d metals, HSE06 missed the measured gap, mostly an edge of absorption, by 0.7 eV on average, and was usually too wide."}, "notes": ["The least direct gap is taken within one spin.", "HSE06's band edges were sought on its k-mesh, at points where the ground state's bands lie at or near their edges, and where its own levels pointed to a narrower gap. So a place that symmetry doesn't fix is usually taken from those bands, and is only rough.", "Excitations within a partly filled d shell can absorb light far below this gap.", "Coordinates of k are in the reciprocal axes of the conventional cell.", "The remaining notes are on the crystal's structure and ground state.", "r²SCAN+U+rVV10 can choose the wrong magnetic order, or give one to a crystal that really has none."], "caution": "The crystal's structure or ground state is in some doubt; see the notes after the results.", "values": {"band_gap_eV": 2.57, "gap_type": "indirect", "valence_top_at": "near k = (0.18, 0.24, 0.17)", "conduction_bottom_at": "zone-boundary point k = (0, 0.5, 1)", "least_direct_gap_eV": 2.76, "least_direct_gap_at": "near k = (0, 0.46, 0.86)", "sizes_of_the_largest_moments_within_atomic_spheres_μB": {"Mn": 2.69, "Co": 1.13}}, "structure": {"cell": {"a": 5.702, "c": 13.215}, "sites": [["Co", "3a", 0, 0, 0], ["Mn", "9e", 0.5, 0, 0], ["O", "6c", 0, 0, 0.2617], ["O", "18h", 0.1654, 0.8346, 0.0713]], "relaxed_in": "r²SCAN+U+rVV10 (U = 2.3 eV on Co and 1.7 eV on Mn)", "starting_structure": "a calculated one from the Alexandria database"}, "ground_state": {"method": "r²SCAN+U+rVV10", "program": "dft", "energy_above_hull_meV_per_atom": 110, "band_gap_eV": 1.48, "magnetic_order": "ferromagnetic", "kind_of_order_is_decided_in_this_method": false}, "notes_on_the_results": {"notes": ["Both edges belong to the majority spin.", "The remaining notes are on the crystal's structure and ground state.", "Another structure of this formula, one from the Materials Project in space group P6_3mc, lies 9 meV per atom below the crystal.", "The magnetic order is undecided, since the lowest states are too close to rank with confidence.", "The gap depends on the order: in r²SCAN+U+rVV10 and on the same k-points, another state, with opposed spins and no net moment, has a gap that is 0.27 eV wider."]}, "run_times": {"this_property": ["HSE06 single point with band energies (12 atoms, 4×4×4 k-mesh, bands at 3 k-points, spin-polarised): 53 s on 16 vCPUs (AMD EPYC)."]}}